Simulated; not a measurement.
{"formula": "Ti3Pd4Sn", "space_group": "Pmma", "property": "Bader charges", "method": {"name": "r²SCAN, with Bader's analysis of the density", "program": "our DFT code", "known_error": "In our tests on over 100 crystals, our DFT code's and VASP's mean charges of an element differed by 0.01 e in the median, and by about 0.3 e at most, in perchlorates, where our DFT code's match a calculation with all the electrons."}, "notes": ["Sites are numbered by element in the order of the structure's list, and are given only where an element's atoms differ by 0.05 e or more.", "A Bader charge is not an oxidation state: in a salt it's usually smaller, and in an alloy it also counts how the atoms share the space.", "Our own script averages the atoms' charges, and gives any maximum of the density on a bond between two like atoms of a non-metal or metalloid to those atoms.", "Electrons between the atoms, as in an electride, count as an atom's unless the density has a maximum there.", "The values leave out spin–orbit coupling.", "The remaining notes are on the crystal's structure and ground state.", "r²SCAN can give a metal moments that are too large, or that the real one lacks, and can choose the wrong order."], "caution": "The crystal's structure or ground state is in some doubt; see the notes after the results.", "values": {"mean_charges_e": {"Ti": 1.32, "Pd": -1.04, "Sn": 0.19}, "charges_of_unlike_sites_e": {"Ti1": 1.39, "Ti2": 1.29, "Ti3": 1.29}, "mean_basin_volumes_Å3": {"Ti": 10.8, "Pd": 19.4, "Sn": 18.3}}, "structure": {"cell": {"a": 9.31, "b": 5.734, "c": 4.813}, "sites": [["Ti", "2a", 0, 0, 0], ["Ti", "2e", 0.25, 0, 0.3976], ["Ti", "2f", 0.25, 0.5, 0.4072], ["Pd", "4h", 0, 0.2431, 0.5], ["Pd", "4k", 0.25, 0.2425, 0.8809], ["Sn", "2b", 0, 0.5, 0]], "relaxed_in": "r²SCAN", "starting_structure": "a calculated one from the Alexandria database"}, "ground_state": {"method": "r²SCAN", "program": "our DFT code", "energy_above_hull_meV_per_atom": 89, "magnetic_order": "antiferromagnetic"}, "notes_on_the_results": {"notes": ["The remaining notes are on the crystal's structure and ground state.", "In its magnetic order, a distortion shifts atoms by up to 0.04 Å, which is averaged out in the structure that is given."]}, "run_times": {"this_property": ["Our DFT code, r²SCAN single point with Bader charges (32 atoms, 192 k-points, spin-polarised): 5.8 min on 16 vCPUs (Intel Xeon)."]}}